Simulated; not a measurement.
{"formula": "ZrTi3Fe4", "space_group": "P4/mmm", "property": "relaxed structure and formation energy", "method": {"name": "r²SCAN", "program": "dft", "known_error": "On magnetic metals in our tests, it missed measured formation enthalpies by 0.08 eV per atom and volumes by 2% on average. Its competing phases and elements may have used any of our builds. Put on one zero, their energies agreed within 0.13 meV per atom in nine of ten, but about one magnetic run in fifty ended in another state."}, "notes": ["A learned potential took the relaxation's first steps, and DFT finished it. No distortion of lower symmetry was looked for, except any that an order of spins or orbitals brings, so the crystal may be unstable against one.", "The hull is built from a list of measured and predicted phases of these elements, in the same method. Most of those were relaxed by a learned potential and then loosely by DFT, which in a few left the potential's cell as it was.", "In our tests the cohesive energies of 22 transition metals missed by 0.4 eV per atom on average, and a compound carries its elements' errors in proportion.", "The states at the Fermi level are averaged over about 0.1 eV.", "A label such as Ti1 counts that element's sites, in the structure's order.", "Our list of phases has no other structure of this formula, so none was compared.", "r²SCAN puts the magnetic metals Cr, Fe and Co too low in energy beside many of their compounds, so one that has been made can seem unstable, most of all where that element is among its competing phases. In our tests, the formation energies of CoSb, Co₂P, Zr₂Co, HfCo₂, FeGe, FeSi and Cr₃Si lay about 0.1 to 0.2 eV per atom above measured ones, but those of Pt's alloys with Cr or Fe (CrPt₃, FePt, FePt₃ and Fe₃Pt) lay about as far below.", "r²SCAN can give a metal moments that are too large, or that the real one lacks, and can choose the wrong order."], "structure": {"cell": {"a": 4.333, "c": 6.126}, "sites": [["Zr", "1a", 0, 0, 0], ["Ti", "1b", 0, 0, 0.5], ["Ti", "1c", 0.5, 0.5, 0], ["Ti", "1d", 0.5, 0.5, 0.5], ["Fe", "4i", 0, 0.5, 0.2596]], "relaxed_in": "r²SCAN", "before_relaxation": {"source": "a calculated one from the Alexandria database", "space_group": "P4/mmm", "cell": {"a": 4.26, "c": 6.022}, "sites": [["Zr", "1a", 0, 0, 0], ["Ti", "1b", 0, 0, 0.5], ["Ti", "1c", 0.5, 0.5, 0], ["Ti", "1d", 0.5, 0.5, 0.5], ["Fe", "4i", 0, 0.5, 0.2596]]}}, "values": {"formation_energy_eV_per_atom": -0.133, "energy_above_hull_meV_per_atom": 76, "cohesive_energy_eV_per_atom": 4.93, "band_gap_eV": 0.0, "states_at_fermi_level_per_eV_per_atom": 0.64, "unenhanced_sommerfeld_coefficient_mJ_per_K2_per_mol_of_atoms": 1.51, "density_g_per_cm3": 6.61, "volume_Å3_per_atom": 14.38, "magnetic_order": "ferrimagnetic", "kind_of_order_is_decided_in_this_method": true, "net_moment_μB_per_formula_unit": 2.56, "dimensions_of_bonding": 3, "is_polar": false, "nearest_neighbours_Å": {"Ti–Fe": 2.62, "Zr–Fe": 2.69}, "neighbours": {"Zr": "8 Fe at 2.69 Å and 6 Ti at 3.06 Å", "Ti1": "8 Fe at 2.62 Å, 2 Zr at 3.06 Å and 4 Ti at 3.06 Å", "Ti2": "8 Fe at 2.69 Å, 2 Ti at 3.06 Å and 4 Zr at 3.06 Å", "Ti3": "8 Fe at 2.62 Å and 6 Ti at 3.06 Å", "Fe": "6 Ti (4 at 2.62 and 2 at 2.69 Å), 2 Zr at 2.69 Å and 5 Fe (1 at 2.95 and 4 at 3.06 Å)"}, "lowest_mixture_of_other_formulas": [{"formula": "TiFe", "space_group": "Pm-3m", "share_of_atoms": 0.75, "formation_energy_eV_per_atom": -0.228, "structure_is_from": "the Materials Project"}, {"formula": "ZrFe2", "space_group": "Fd-3m", "share_of_atoms": 0.188, "formation_energy_eV_per_atom": -0.199, "structure_is_from": "the Materials Project"}, {"formula": "Zr", "share_of_atoms": 0.062}], "energy_above_that_mixture_meV_per_atom": 76}, "notes_on_the_results": {"notes": ["The formation energy is relative to ω-Zr (lower in r²SCAN than its usual form), ω-Ti (lower in r²SCAN than its usual form) and ferromagnetic bcc Fe."]}, "run_times": {"relaxation_and_ground_state": ["The learned potential PET-OMat, first guess at the structure, which DFT may not use (8 atoms): 7 s on 4 vCPUs (AMD EPYC).", "r²SCAN single point, 5 runs (8 atoms, spin-polarised): from 9 s (96 k-points) to 1.7 min (392 k-points, light settings) on 4 vCPUs (AMD EPYC), summing to 2.9 min.", "r²SCAN relaxation, 13 runs (8 atoms, spin-polarised): from 9 s (294 k-points, 8 steps) to 24 s (360 k-points, 7 steps) on 16 vCPUs, summing to 3.4 min.", "r²SCAN single point, 25 runs: from 4 s (8 atoms, 392 k-points, light settings) to 34 s (8 atoms, 392 k-points, spin-polarised, light settings) on 4 vCPUs (AMD EPYC), summing to 7.1 min.", "r²SCAN single point (16 atoms, 200 k-points, spin-polarised, light settings): 35 s on 16 vCPUs (Intel Xeon).", "r²SCAN single point with band energies (8 atoms, 768 k-points, bands at 186 k-points, spin-polarised): 23 s on 16 vCPUs (Intel Xeon).", "Together these used 1.8 vCPU-hours."]}}